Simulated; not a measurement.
{"formula": "TaPdAu2", "space_group": "P2_1/m", "property": "Bader charges", "method": {"name": "r²SCAN, with Bader's analysis of the density", "program": "our DFT code", "known_error": "In our tests on over 100 crystals, our DFT code's and VASP's mean charges of an element differed by 0.01 e in the median, and by about 0.3 e at most, in perchlorates, where our DFT code's match a calculation with all the electrons."}, "notes": ["Sites are numbered by element in the order of the structure's list, and are given only where an element's atoms differ by 0.05 e or more.", "A Bader charge is not an oxidation state: in a salt it's usually smaller, and in an alloy it also counts how the atoms share the space.", "Our own script averages the atoms' charges, and gives any maximum of the density on a bond between two like atoms of a non-metal or metalloid to those atoms.", "Electrons between the atoms, as in an electride, count as an atom's unless the density has a maximum there.", "The values leave out spin–orbit coupling."], "caution": "The crystal's structure or ground state is in some doubt; see the notes after the results.", "structure": {"cell": {"a": 6.121, "b": 3.726, "c": 6.57, "beta": 115.96}, "sites": [["Ta", "2e", 0.2046, 0.25, 0.1206], ["Pd", "2e", 0.6815, 0.25, 0.1096], ["Au", "2e", 0.4285, 0.25, 0.6203], ["Au", "2e", 0.9487, 0.25, 0.6442]], "relaxed_in": "r²SCAN", "starting_structure": "a calculated one from the Alexandria database"}, "values": {"mean_charges_e": {"Ta": 1.38, "Pd": -0.41, "Au": -0.49}, "charges_of_unlike_sites_e": {"Au1": -0.44, "Au2": -0.54}, "mean_basin_volumes_Å3": {"Ta": 14.0, "Pd": 16.2, "Au": 18.6}}, "ground_state": {"method": "r²SCAN", "program": "our DFT code", "energy_above_hull_meV_per_atom": 80, "magnetic_order": "antiferromagnetic", "kind_of_order_is_decided_in_this_method": false}, "notes_on_the_results": {"notes": ["The remaining notes are on the crystal's structure and ground state.", "The magnetic order is undecided, since the lowest states are too close to rank with confidence. DFT often gives a metal weak moments that the real one lacks, so this one's may not be real."]}, "run_times": {"this_property": ["Our DFT code, r²SCAN single point with Bader charges (16 atoms, 336 k-points, spin-polarised): 1.9 min on 16 vCPUs (AMD EPYC)."]}}